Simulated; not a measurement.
{"formula": "GeAs", "space_group": "R3m", "property": "phonon spectrum", "method": {"name": "harmonic phonons by finite displacements in r²SCAN+rVV10", "program": "The DFT code for the forces and phonopy 4.13 for the interpolation, with our own scripts for the force constants and sums", "known_error": "In our tests on crystals that r²SCAN makes metals without moments, the entropy at 298 K was typically 2% from the measured one and at worst 13% too low (13 crystals), the highest optical frequency at Γ, without any longitudinal shift, typically 4% and at worst 14% (14), and the zone's boundary wasn't tested."}, "notes": ["The force constants are from frozen waves at 4 distinct wavevectors, on a superlattice that is at least 7 Å across. The softest waves were calculated again with more k-points.", "The electrons are smeared by 0.15 eV, which weakens any anomaly that comes from the Fermi surface.", "The sums over the modes are given whether or not the crystal survives to each temperature, and leave out anharmonicity, thermal expansion and the electrons' part.", "The k-points can move a metal's low modes far: in our tests a denser mesh raised one by half in one metal, and made a large imaginary one real in another.", "An instability that the Fermi surface causes between the calculated wavevectors could be missed, as could a weak one to a uniform strain.", "The Debye temperature is that of a Debye spectrum with the same mean frequency, and can lie far from the usual one, which rests on the sound waves.", "Wavevectors q are in the reciprocal axes of the conventional cell."], "caution": "Some of these results are doubtful; see the notes after them.", "values": {"has_imaginary_modes": false, "highest_frequency_cm-1": 318, "optical_frequencies_at_gamma_cm-1": [59, 59, 143, 264, 264, 266, 266, 267, 316], "frequencies_at_zone_boundary_cm-1": {"q = (0, 0, 3/2)": [22, 22, 34, 57, 57, 139, 264, 264, 266, 266, 267, 318], "q = (1/2, 0, 1/2)": [66, 68, 91, 95, 139, 172, 241, 247, 250, 251, 260, 306], "q = (0, 1/2, 1)": [71, 74, 90, 91, 143, 169, 242, 247, 249, 251, 260, 305]}, "dispersion_cm-1": {"(ζ, 0, 0)": {"ζ = 0": [0, 0, 0, 59, 59, 143, 264, 264, 266, 266, 267, 316], "ζ = 3/8*": [56, 63, 86, 96, 139, 159, 238, 252, 253, 253, 265, 306], "ζ = 3/4*": [32, 48, 75, 86, 121, 141, 246, 258, 259, 262, 268, 310], "ζ = 9/8*": [24, 32, 53, 62, 85, 137, 260, 262, 264, 265, 267, 315], "ζ = 3/2": [71, 74, 90, 91, 143, 169, 242, 247, 249, 251, 260, 305]}, "(ζ, ζ, 0)": {"ζ = 0": [0, 0, 0, 59, 59, 143, 264, 264, 266, 266, 267, 316], "ζ = 1/6*": [36, 66, 89, 89, 123, 142, 242, 256, 258, 261, 266, 307], "ζ = 1/4*": [53, 80, 104, 120, 133, 157, 239, 248, 250, 254, 258, 303], "ζ = 1/3*": [54, 72, 124, 128, 145, 159, 239, 242, 243, 253, 256, 301], "ζ = 1/2": [71, 74, 90, 91, 143, 169, 242, 247, 249, 251, 260, 305]}, "(0, 0, ζ)": {"ζ = 0": [0, 0, 0, 59, 59, 143, 264, 264, 266, 266, 267, 316], "ζ = 3/8*": [8, 8, 13, 58, 58, 142, 264, 264, 266, 266, 267, 316], "ζ = 3/4*": [15, 15, 24, 58, 58, 141, 264, 264, 266, 266, 267, 317], "ζ = 9/8*": [20, 20, 32, 57, 57, 139, 264, 264, 266, 266, 267, 317], "ζ = 3/2": [22, 22, 34, 57, 57, 139, 264, 264, 266, 266, 267, 318]}}, "density_of_states": {"bin_width_cm-1": 20, "percent_of_modes": [1, 3, 7, 10, 9, 4, 8, 6, 3, 0, 0, 3, 27, 12, 0, 8]}, "mean_frequency_cm-1": 179, "mean_frequency_by_element_cm-1": {"Ge": 190, "As": 168}, "debye_temperature_of_the_mean_frequency_K": 343, "widest_gap_cm-1": 66, "branch_groups": [{"branches": 6, "range_cm-1": [0, 172], "kinetic_energy_percent": {"As": 58, "Ge": 42}}, {"branches": 5, "range_cm-1": [238, 269], "kinetic_energy_percent": {"Ge": 54, "As": 46}}, {"branches": 1, "range_cm-1": [301, 318], "kinetic_energy_percent": {"Ge": 78, "As": 22}}], "zero_point_energy_meV_per_atom": 33.3, "vibrational_free_energy_meV_per_atom": {"50 K": 32, "100 K": 28, "200 K": 8, "298 K": -22, "600 K": -158, "1000 K": -396}, "vibrational_entropy_J_per_K_mol_atoms": {"50 K": 4.8, "100 K": 12.4, "200 K": 25.1, "298 K": 34.0, "600 K": 50.8, "1000 K": 63.4}, "isochoric_heat_capacity_J_per_K_mol_atoms": {"50 K": 7.5, "100 K": 14.8, "200 K": 21.3, "298 K": 23.1, "600 K": 24.5, "1000 K": 24.8}, "isochoric_specific_heat_at_298_K_J_per_g_K": 0.314, "mean_on_site_force_constant_N_per_m": {"Ge": 192, "As": 155}, "rms_displacement_along_one_axis_at_298_K_Å": null, "rms_displacement_along_one_axis_at_0_K_Å": null, "rms_displacement_by_axis_at_298_K_Å": null}, "measured": ["Measured on GeAs (C2/m): highest zone-centre phonon 308 cm⁻¹ (single crystal, polarized Raman)."], "structure": {"cell": {"a": 3.765, "c": 23.579}, "sites": [["Ge", "3a", 0, 0, 0], ["Ge", "3a", 0, 0, 0.104], ["As", "3a", 0, 0, 0.2858], ["As", "3a", 0, 0, 0.485]], "relaxed_in": "r²SCAN+rVV10", "starting_structure": "a calculated one from the Alexandria database"}, "ground_state": {"method": "r²SCAN+rVV10", "program": "dft", "energy_above_hull_meV_per_atom": 20, "magnetic_order": "none"}, "notes_on_the_results": {"notes": ["No mode is imaginary at the wavevectors that were calculated. Between them the interpolation dips to 7i cm⁻¹ in a few modes, which is probably its own error.", "The zone's boundary is listed only where a wave doubles the cell. The softest mode there has 50% of its kinetic energy on As and 50% on Ge, and moves the atoms mostly perpendicular to c.", "The displacements are unsettled and may be far off, and the sums at 50 to 200 K are less sure than the rest, since they rest on the longest waves, which the interpolation makes too soft.", "It's calculated as a metal, without LO–TO splitting, so if the real crystal has a gap, the top of each band of modes may be too low.", "The dispersion's lines are in the reciprocal axes of the conventional cell, and run from Γ up to the wave that doubles the primitive cell. A point with * is interpolated, which is least sure for the lowest branches, and can make a real mode imaginary. On a superlattice under 10 Å across, a low mode with * can be off by half or more, as one was in our test of HfVGe. Here the interpolation may well make the lowest modes too soft.", "The remaining notes are on the crystal's structure and ground state.", "The crystal's relaxation began in space group Cm with 4 atoms in the primitive cell, and ended within 0.03 Å of the higher symmetry of space group R3m.", "The crystal lies 20 meV per atom above another structure of this formula, one from the Materials Project in space group C2/m.", "The ground state's bands, in r²SCAN+rVV10, touch or overlap only slightly, and that functional can close a real gap."]}, "run_times": {"this_property": ["r²SCAN+rVV10 single point (4 atoms, 1,936 k-points): 31 s on 4 vCPUs (Intel Xeon).", "r²SCAN+rVV10 single point, 33 runs: from 22 s (4 atoms, 3,200 k-points) to 1.7 min (8 atoms, 1,600 k-points) on 16 vCPUs (Intel Xeon), summing to 32 min.", "phonopy, phonon spectrum and thermal properties from given force constants (4 atoms): 1 s on 4 vCPUs (Intel Xeon).", "phonopy, phonon density of states from given force constants (4 atoms): 1 s on 4 vCPUs (Intel Xeon).", "phonopy, phonon dispersion from given force constants (4 atoms): 1 s on 4 vCPUs (Intel Xeon).", "Together these used 8.6 vCPU-hours."]}}